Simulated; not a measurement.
{"formula": "Ca2Mg3Pd2", "space_group": "C2/m", "property": "optical response and colour of a metal", "method": {"name": "r²SCAN", "program": "dft", "known_error": "In our tests on 21 metals, its reflectance near 633 nm missed the measured one by 4 percentage points in the median, but by 19 to 28 in copper, TiN and AuAl₂, and in an earlier test by 38 in VN."}, "notes": ["The spectrum is that of independent particles, without local fields or spin–orbit coupling. The free electrons' damping isn't calculated, but taken as 0.1 eV. The transitions between bands are smeared by 0.1 eV, and their lifetimes, which would smooth peaks and dips, are left out.", "A reflectance is a flat surface's at normal incidence, and the colour is that of its mirror reflection in daylight. They and ε are means over polarisations. The film is free-standing and has that mean ε, and the sunlight is AM1.5G. The sphere is far smaller than the wavelength, and a value for a range is a mean over photon energy.", "The lowest plasmon is taken as the first energy at which ε₁ rises through zero with an ε₂ under 2, or under 5 if that zero is sharp. The strongest peak of energy loss can lie far higher. Over 8 eV ε₁ often grazes zero, so the plasmon can be many eV wide, and another zero could have counted. Its energy hasn't been tested against measurement."], "structure": {"cell": {"a": 10.622, "b": 4.286, "c": 7.676, "beta": 114.03}, "sites": [["Ca", "4i", 0.3558, 0, 0.2117], ["Mg", "2a", 0, 0, 0], ["Mg", "4i", 0.1394, 0, 0.4386], ["Pd", "4i", 0.3602, 0, 0.7945]], "relaxed_in": "r²SCAN", "starting_structure": "a calculated one from the Alexandria database"}, "values": {"unscreened_plasma_energy_of_free_electrons_eV": 5.05, "least_unscreened_plasma_energy_over_polarisations_eV": 4.57, "polarisation_of_plasmon_and_onset": "in the direction in which the crystal conducts best", "lowest_plasmon_eV": 8.78, "interband_onset_eV": null, "reflectance_percent": {"450 nm": 54, "550 nm": 70, "633 nm": 79, "650 nm": 80}, "permittivity_at_633_nm": {"ε1": -12, "ε2": 6.3}, "interband_ε2": {"0.5 eV": 67, "0.75 eV": 53, "1 eV": 33, "1.25 eV": 20, "1.5 eV": 13, "2 eV": 5.7, "3 eV": 4.9, "5 eV": 3.6}, "plasmonic_quality_−ε1/ε2_at_633_nm": 2.0, "colour_CIELAB": {"L*": 88, "a*": 1, "b*": 14, "C*": 14}, "sunlight_absorbed_by_an_opaque_piece_percent": 25, "daylight_through_a_10_nm_film_percent": 50, "width_of_hyperbolic_range_eV": 0.0, "absorption_of_a_small_sphere_in_water_um2_per_um3": {"400 to 700 nm": 38, "700 to 1350 nm": 3.4}, "mean_interband_ε2_from_800_to_2500_nm": 35}, "ground_state": {"method": "r²SCAN", "program": "dft", "energy_above_hull_meV_per_atom": 8, "magnetic_order": "none"}, "notes_on_the_results": {"notes": ["The free electrons' plasma energy is 5.05 eV (5.3 at 51° from c, 5.2 along b and 4.6 at 27° from a). The plasmon is given for light polarised in the direction in which the crystal conducts best. With the transitions between bands, the lowest plasmon lies at 8.78 eV, where that polarisation's ε₁ rises through zero and ε₂, with the free electrons' part, is 0.94.", "For light polarised in the direction in which the crystal conducts best, the ε₂ of the transitions between bands is already over 1 at 0.3 eV, the lowest energy that is looked at, so no onset is given. A clear window, in which it stays under 1 just above the plasmon, is looked for only where the plasmon lies under 5 eV.", "At 633 nm, by axis, ε is −14 + 5.7i along b, −12 + 5.2i at 36° from c and −10 + 8.1i at 12° from a. Depending on the polarisation, the reflectance runs from 72 to 84%, a contrast of 12 points.", "The absorption of a small sphere of it in water has no strong, clear peak between 0.5 and 5 eV, but rises to 106 μm² per μm³ by 5 eV. The sphere's plasmon needs ε₁ near −3.5 and a small ε₂."]}, "run_times": {"this_property": ["r²SCAN single point with independent-particle optics (7 atoms, 400 k-points, 200-point k-mesh for the optics, 110 bands, k·p interpolation between the k-points): 2.0 min on 4 vCPUs (AMD EPYC)."]}}